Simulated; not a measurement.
{"material": "amorphous SiO₂/largely crystalline HfO₂ with an oxide layer of B, at 3.6×10¹⁴ cations/cm²", "family": "thinner and thicker dipole layers between amorphous silica and largely crystalline hafnia", "design": {"dopant": "B", "codopant": null, "share": 50, "cations": 4}, "added_cations_1e14_per_cm2": {"B": 3.63}, "method": "Learned potentials made this structure. NEP89 quenched the two films, and PET-MAD relaxed them, and then, with every mass set to 25 u, melted the middle of the stack at 5000 K, held it at 3200 K for 4.5 ps, cooled it to 1400 K in 9 ps and then to 100 K, and relaxed it. r²SCAN at 500 eV (PAW, Γ point, dipole correction) then relaxed it for up to 12 steps, towards 0.12 eV/Å. Atoms tagged 0 stayed where the potentials put them, and those tagged 2 moved as one body. The undoped stacks' and crystalline oxides' values were calculated beforehand in the DFT code, with the same PAW files. A threshold shift is the vacuum step of a blank, which is the same stack with a layer of HfO₂, less this stack's. The blank's layer has as many cations as this one. What HSE06 adds to the blank is taken from a blank with eight. No cell was tested for whether bonds still join the silica to the hafnia.", "check_against_measurements": "At this dose the method failed its check. With La, Al and Y, mean shifts from the blank were 0.165 V off, where predicting no shift gives 0.166, though the three came out in the measured order. From the stack with no layer, which wasn't the check's zero, they were 0.05 V off. The measured values were interpolated or scaled from other doses, and the other elements and quantities are unchecked at this one. No measured shift was compared for B.", "limits": "There is no silicon channel, gate metal or fixed charge, and the layer was put at the interface by hand. The potentials have no explicit long-range electrostatics. PET-MAD's energies favour large dipoles more than r²SCAN's do, so it probably exaggerates differences between layers. The slab's free faces can set its gap. The melt's height is fixed by an assumed volume for each oxide, which the added thickness mostly repeats.", "note": "This is one small glass. Its step scatters from glass to glass by 0.6 to 1.2 V, depending on the layer, so only the mean of many is a prediction. A state's shares are as the DFT code divides it among the atoms, and another division would give other shares.", "zero_of_the_shifts": "The blank only adds HfO₂ to HfO₂, which should shift nothing, yet its vacuum step lies 0.21 ± 0.05 V from that of the stack with no layer, for an unknown cause. So the zero of these shifts is unsure by about that much, and those from the blank were mostly more negative than the measured ones. This layer's mean shift is negative from the blank and positive from the stack with no layer, so the calculation doesn't show which way it moves a threshold.", "threshold_shift_of_all_cells_V": {"mean": -0.098, "standard_error": 0.08, "cells": 127, "mean_from_the_stack_with_no_layer": 0.111}, "r2SCAN": {"vacuum_step_hafnia_less_silica_eV": -0.696, "slab_gap_eV": 4.079, "highest_filled_state_shares": {"O": 0.95, "Si": 0.0, "Hf": 0.04, "B": 0.0}, "lowest_empty_state_shares": {"O": 0.42, "Si": 0.0, "Hf": 0.56, "B": 0.01}, "threshold_shift_V": -0.226, "largest_force_left_eV_per_angstrom": 0.103, "dopants": {"B": {"effective_coordination_number": 2.97, "oxygen_bond_angstrom": 1.369, "share_of_its_oxygens_on_Si": 0.25, "share_of_its_oxygens_on_Hf": 0.83}}, "Si_O_Si_bridges": 44, "oxygens_on_one_Si": 8, "O_O_bonds": 0}, "structure_from_the_learned_potentials": {"cell_angstrom": [10.5, 10.5, 28.0], "elements": "O O Si Si Si O O O Si O O Si O O Si O Si O Si Si O O O O O Si O Si O O O O Si O Si Si O O Si O O O O Si O O O O O O Si O O Si O O O O O O Si O Si O Si Si O O O Si Si O O O O O O O Hf O O Hf O Hf O Hf Hf O Hf O Hf Hf O O Hf O O O Hf O O O O O O Hf O O Hf O O Hf O O Hf O Hf O Hf O Hf Hf Hf O Hf O Hf O O O Hf O O O O O O O O O Hf O O Hf B O O O O B B O O B", "tags": "1110001110011001101110100001111000000010001001111010111100111110101110002211112111212211122112112221222112211121111121111221221112121211221111121111111111", "positions_angstrom": [[3.148, 3.305, 12.391], [9.467, 0.715, 10.783], [0.473, 5.945, 11.381], [5.177, 0.056, 7.021], [10.236, 8.836, 7.407], [8.065, 0.122, 8.72], [7.471, 1.059, 15.906], [3.407, 9.56, 9.744], [5.806, 0.495, 12.716], [1.141, 4.42, 7.801], [4.697, 5.555, 5.841], [1.986, 2.601, 13.258], [9.616, 2.036, 14.893], [2.021, 5.082, 5.436], [1.091, 3.98, 6.234], [1.727, 6.41, 12.321], [4.48, 8.473, 13.934], [6.965, 6.523, 6.984], [8.998, 9.977, 9.84], [4.809, 4.744, 9.632], [1.082, 5.94, 9.842], [5.476, 10.496, 8.584], [8.074, 6.734, 9.387], [4.266, 1.364, 6.622], [8.49, 2.088, 6.992], [3.159, 6.142, 5.966], [2.283, 10.496, 5.651], [4.719, 0.054, 9.97], [10.228, 4.695, 12.137], [1.412, 0.271, 10.847], [5.153, 6.095, 10.491], [9.384, 10.019, 6.611], [2.674, 8.983, 6.164], [4.204, 9.258, 6.742], [2.622, 1.268, 6.634], [8.585, 3.684, 6.648], [8.774, 4.814, 7.828], [2.877, 6.382, 7.554], [2.484, 0.437, 9.687], [6.706, 0.15, 6.415], [2.934, 7.616, 5.283], [1.292, 8.655, 6.996], [2.865, 8.203, 13.895], [8.154, 0.487, 7.142], [1.854, 2.555, 6.056], [8.177, 8.926, 10.762], [3.226, 4.636, 9.396], [4.944, 8.266, 15.449], [5.229, 3.494, 10.602], [9.471, 7.399, 7.214], [4.768, 3.402, 12.154], [7.084, 4.106, 6.057], [7.317, 6.568, 11.888], [0.204, 0.683, 11.831], [5.741, 10.489, 11.183], [5.112, 7.459, 12.844], [10.009, 3.853, 5.802], [5.543, 4.683, 8.204], [2.551, 1.46, 14.238], [9.853, 7.11, 11.351], [8.339, 7.314, 10.867], [5.317, 4.819, 12.773], [1.96, 6.876, 13.844], [2.164, 1.002, 8.194], [5.729, 6.227, 12.016], [2.068, 5.464, 8.617], [0.655, 2.171, 12.421], [3.743, 1.368, 10.199], [7.338, 0.428, 13.125], [8.352, 6.4, 7.847], [6.032, 5.204, 6.731], [10.206, 9.215, 8.988], [9.53, 3.378, 21.073], [2.024, 10.239, 20.454], [2.721, 3.821, 16.271], [0.088, 6.486, 16.855], [7.576, 0.859, 18.49], [7.799, 3.565, 16.734], [3.467, 8.639, 20.903], [7.608, 3.625, 13.92], [2.288, 1.754, 18.895], [0.734, 0.07, 18.635], [10.109, 8.723, 22.717], [6.145, 3.756, 20.006], [2.055, 1.644, 22.379], [3.236, 1.603, 20.716], [7.663, 9.748, 17.135], [4.919, 5.567, 19.513], [9.145, 1.916, 17.048], [4.284, 3.421, 20.869], [8.841, 1.46, 20.868], [8.79, 0.152, 14.363], [10.321, 10.284, 13.088], [6.965, 4.795, 21.613], [6.116, 10.395, 19.822], [8.243, 9.079, 15.351], [9.921, 7.073, 20.832], [7.367, 7.786, 22.644], [6.092, 6.659, 21.692], [2.664, 10.102, 16.872], [10.035, 10.214, 20.578], [1.66, 3.595, 20.579], [2.136, 8.691, 22.533], [6.899, 2.113, 20.681], [1.354, 3.756, 14.296], [0.781, 6.965, 22.292], [1.878, 6.854, 20.594], [5.236, 3.337, 18.18], [4.197, 5.103, 17.497], [2.502, 4.887, 18.714], [2.047, 5.07, 22.602], [6.451, 3.078, 15.427], [4.698, 1.753, 16.56], [4.808, 10.028, 13.545], [8.914, 5.178, 17.511], [7.55, 6.858, 20.15], [8.874, 5.282, 20.834], [4.745, 1.208, 18.95], [1.035, 3.364, 18.595], [10.235, 3.712, 17.103], [1.45, 6.917, 18.489], [3.178, 5.215, 20.893], [0.667, 3.427, 22.273], [3.14, 6.796, 17.1], [8.537, 8.582, 21.239], [10.051, 1.462, 22.561], [4.023, 8.694, 17.176], [10.329, 5.284, 19.097], [0.876, 1.624, 16.997], [7.534, 10.376, 21.237], [2.657, 1.452, 16.195], [10.071, 5.253, 22.614], [0.59, 8.617, 18.518], [5.551, 8.43, 20.455], [7.882, 4.468, 19.148], [3.184, 8.264, 18.998], [4.097, 6.806, 21.954], [4.462, 0.063, 21.141], [5.736, 9.43, 17.879], [10.041, 1.862, 19.105], [9.537, 3.848, 13.867], [5.343, 4.621, 15.918], [7.717, 6.911, 17.704], [0.843, 10.312, 22.167], [4.921, 2.032, 17.898], [5.365, 2.091, 12.955], [2.676, 5.663, 14.711], [9.632, 10.412, 17.225], [7.987, 8.816, 19.082], [7.684, 7.491, 18.901], [10.378, 6.406, 15.511], [0.547, 7.145, 14.589], [9.445, 5.435, 15.157], [2.27, 4.447, 15.136]]}, "structure_after_r2SCAN": {"cell_angstrom": [10.5, 10.5, 28.0], "elements": "O O Si Si Si O O O Si O O Si O O Si O Si O Si Si O O O O O Si O Si O O O O Si O Si Si O O Si O O O O Si O O O O O O Si O O Si O O O O O O Si O Si O Si Si O O O Si Si O O O O O O O Hf O O Hf O Hf O Hf Hf O Hf O Hf Hf O O Hf O O O Hf O O O O O O Hf O O Hf O O Hf O O Hf O Hf O Hf O Hf Hf Hf O Hf O Hf O O O Hf O O O O O O O O O Hf O O Hf B O O O O B B O O B", "tags": "1110001110011001101110100001111000000010001001111010111100111110101110002211112111212211122112112221222112211121111121111221221112121211221111121111111111", "positions_angstrom": [[3.284, 3.461, 12.331], [9.55, 0.809, 10.723], [0.603, 6.116, 11.341], [5.177, 0.056, 7.021], [10.236, 8.836, 7.407], [8.065, 0.122, 8.72], [7.806, 1.304, 15.86], [3.508, 9.632, 9.852], [5.983, 0.702, 12.671], [1.141, 4.42, 7.801], [4.697, 5.555, 5.841], [2.123, 2.753, 13.192], [9.907, 2.262, 14.793], [2.021, 5.082, 5.436], [1.091, 3.98, 6.234], [1.902, 6.635, 12.185], [4.675, 8.66, 13.821], [6.965, 6.523, 6.984], [9.042, 10.037, 9.838], [4.83, 4.81, 9.632], [1.097, 6.04, 9.78], [5.476, 10.496, 8.584], [8.131, 6.783, 9.383], [4.266, 1.364, 6.622], [8.49, 2.088, 6.992], [3.159, 6.142, 5.966], [2.283, 10.496, 5.651], [4.798, 0.166, 9.992], [10.435, 4.857, 12.126], [1.477, 0.323, 10.792], [5.211, 6.179, 10.446], [9.384, 10.019, 6.611], [2.674, 8.983, 6.164], [4.204, 9.258, 6.742], [2.622, 1.268, 6.634], [8.585, 3.684, 6.648], [8.774, 4.814, 7.828], [2.877, 6.382, 7.554], [2.57, 0.487, 9.676], [6.706, 0.15, 6.415], [2.934, 7.616, 5.283], [1.292, 8.655, 6.996], [3.062, 8.427, 13.786], [8.154, 0.487, 7.142], [1.854, 2.555, 6.056], [8.22, 9.001, 10.774], [3.24, 4.682, 9.427], [5.208, 8.463, 15.31], [5.329, 3.591, 10.592], [9.471, 7.399, 7.214], [4.898, 3.554, 12.147], [7.084, 4.106, 6.057], [7.424, 6.619, 11.856], [0.313, 0.828, 11.751], [5.898, 10.73, 11.129], [5.252, 7.648, 12.703], [10.009, 3.853, 5.802], [5.543, 4.683, 8.204], [2.74, 1.632, 14.162], [9.945, 7.238, 11.33], [8.426, 7.393, 10.847], [5.419, 4.976, 12.756], [2.136, 7.121, 13.704], [2.164, 1.002, 8.194], [5.827, 6.35, 11.954], [2.068, 5.464, 8.617], [0.824, 2.306, 12.316], [3.804, 1.476, 10.129], [7.512, 0.639, 13.076], [8.352, 6.4, 7.847], [6.032, 5.204, 6.731], [10.206, 9.215, 8.988], [9.973, 3.674, 20.929], [2.467, 10.534, 20.31], [3.049, 4.065, 16.132], [0.467, 6.783, 16.697], [8.016, 1.151, 18.408], [8.192, 3.842, 16.584], [3.91, 8.934, 20.758], [7.834, 3.812, 13.809], [2.75, 2.08, 18.708], [1.166, 0.344, 18.473], [10.551, 9.018, 22.573], [6.592, 4.038, 19.874], [2.498, 1.939, 22.235], [3.678, 1.898, 20.572], [8.067, 10.008, 17.047], [5.362, 5.872, 19.362], [9.534, 2.186, 16.95], [4.727, 3.716, 20.724], [9.284, 1.755, 20.724], [9.002, 0.399, 14.279], [10.485, 10.435, 13.017], [7.408, 5.09, 21.469], [6.553, 10.692, 19.703], [8.564, 9.306, 15.27], [10.364, 7.368, 20.688], [7.81, 8.081, 22.5], [6.535, 6.954, 21.548], [3.033, 10.401, 16.827], [10.478, 10.509, 20.433], [2.102, 3.89, 20.435], [2.578, 8.986, 22.388], [7.337, 2.415, 20.576], [1.566, 3.941, 14.234], [1.224, 7.26, 22.148], [2.321, 7.15, 20.45], [5.671, 3.631, 18.025], [4.594, 5.421, 17.373], [2.926, 5.178, 18.578], [2.49, 5.365, 22.458], [6.753, 3.332, 15.389], [5.076, 2.038, 16.432], [4.98, 10.223, 13.466], [9.306, 5.463, 17.362], [7.985, 7.139, 20.014], [9.317, 5.578, 20.69], [5.187, 1.509, 18.822], [1.45, 3.659, 18.45], [10.622, 3.99, 16.966], [1.84, 7.18, 18.343], [3.621, 5.511, 20.749], [1.11, 3.722, 22.129], [3.521, 7.081, 16.963], [8.98, 8.877, 21.095], [10.493, 1.757, 22.417], [4.408, 8.995, 17.066], [10.759, 5.586, 18.946], [1.244, 1.903, 16.865], [7.977, 10.671, 21.093], [3.015, 1.74, 16.096], [10.514, 5.548, 22.47], [1.03, 8.892, 18.398], [5.994, 8.726, 20.311], [8.318, 4.74, 19.006], [3.632, 8.536, 18.865], [4.539, 7.101, 21.81], [4.905, 0.358, 20.996], [6.136, 9.711, 17.744], [10.489, 2.16, 18.983], [9.74, 4.095, 13.862], [5.685, 4.92, 15.781], [8.122, 7.206, 17.577], [1.285, 10.607, 22.023], [5.327, 2.33, 17.768], [5.524, 2.274, 12.954], [2.812, 5.91, 14.602], [10.036, 10.681, 17.114], [8.416, 9.101, 18.967], [8.102, 7.78, 18.776], [10.631, 6.716, 15.378], [0.709, 7.438, 14.391], [9.675, 5.735, 15.102], [2.498, 4.669, 15.026]]}, "run_times": ["melt and quench of 2 cells with the learned potential PET-MAD, 64 runs (154 atoms): 2,157 to 5,452 s each on 4 vCPUs (AMD EPYC, Intel Xeon).", "r²SCAN relaxation, 128 runs (154 atoms): 102 to 802 s each on 16 vCPUs (AMD EPYC, Intel Xeon).", "HSE06 single point, 4 runs (154 atoms): 323 to 417 s each on 16 vCPUs (AMD EPYC)."]}